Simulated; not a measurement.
{"subject": "Diffusion of P in place of Ti, with one Ti vacancy, along the (101) twin boundary of TiSi2 (C54)", "series": ["Vacancies, alone or with a guest, diffusing along the (101) twin boundary of TiSi2 (C54), in which the moving element changes", "Diffusion of P in place of Ti, with one Ti vacancy, along grain boundaries of TiSi2 (C54), in which the boundary changes"], "method": "Plane-wave PAW r²SCAN in our DFT code, at a cutoff of 360 eV, with no spin–orbit coupling, zero-point energy, tunnelling or entropy. The periodic cell has 168 sites and one defect, 9.6 Å from its images. Its size is fixed, as are the atoms at its second boundary, 14.5 Å away. The perfect crystal's cell has 96 sites, and meshes that are about as dense. A learned potential proposed the defect's forms and the hops between them, some of several atoms at once, within about 4.5 Å of the boundary. An optimiser of ours then relaxed on r²SCAN's forces the forms that might be lowest, and the forms and saddles of the lowest routes, aiming at 0.03 eV/Å, on 6 k-points and with a Gaussian smearing of 0.25 eV. Those runs had no spin. It passed by those of the host's hops that the potential, corrected by the case's DFT results, put about 0.3 eV or more under their route's top. Hops in which atoms pass from site to site in a ring round the cell, or that take an antisite about half its width from the rest of the defect, were left out. Each relaxed hop was traced from end to end, in steps that move no atom by more than about 1 Å, so a short one may have no points but its ends and its top. No frequencies were calculated. Each energy is a single point on 24 k-points, with a search for lower electronic states, extrapolated from a smearing of 0.15 eV. There the program solves a few k-points and interpolates to the rest, and the search's trials take a coarser mesh. The other methods are such single points on r²SCAN's deciding structures, on 24 k-points, scaled to their own volume of TiSi2: PBEsol (330 eV, lengths × 0.996) and RPBE (330 eV, lengths × 1.0114). Lengths, charges and moments are r²SCAN's. A route is a chain of hops that carries P on without end, at least partly along the named direction, and its migration barrier is its highest point over that defect's lowest form. A guest and its vacancy or extra atom travel together, within about half the cell's width, so routes on which they part are left out. Of the host's atoms only Ti was sent from site to site, so forms and routes with antisites weren't sought, though any that turned up count. They could raise or lower the barrier. Each migration barrier counts from the lowest state in its own cell, so where the boundary binds the mover it can have a higher one than the crystal and still carry more.", "known_errors": "In random cases without a gap, a second search, twice as hard and on another potential, changed the easiest direction's value by 0.03 eV on average (2% of the mean value), and by over 0.1 eV in 4 of 32, and the other direction's by 0.02 eV on average (1% of the mean value), and by over 0.1 eV in 3 of 32. In tests, mostly of metals' grain boundaries, a new search in a cell of about twice the area changed the easiest direction's value by 0.15 eV on average (8% of the mean value), and by over 0.1 eV in 7 of 12, and the other direction's by 0.13 eV on average (6% of the mean value), and by over 0.1 eV in 3 of 11. One ordered boundary or interface at 0 K isn't a real one, which is more disordered and has many routes. ", "lab_check": "Too few measurements could be compared to pass or fail our migration barriers in conducting compounds. The mean error of r²SCAN was 1.56 eV for 3 loosely measured activation energies of guests in films of TiN (205% of their size, with all of ours too high). Such measurements disagree widely, and a film may have open gaps between its grains.", "clean_boundary": {"method": "r²SCAN", "crystal": "C54", "disorientation_deg": 58.59, "energy_J_m2": 0.306, "excess_volume_A": -0.12, "work_of_separation_J_m2": 3.55, "roomiest_hole_radius_A": 1.76, "roomiest_hole_radius_in_the_bulk_A": 1.74, "repeat_in_coincidence_cells": 1, "found_by": "A search of 928 trials on interatomic potentials, ranked by the learned PET-MAD, varied the grains' slide, the boundary's number of atoms and its repeat, at the crystal's composition. r²SCAN relaxed the lowest candidates, and this is the lowest of those that ended soundly, or the simplest that ties with it."}, "doubts": ["At the boundary a lone Ti vacancy's lowest route passes through antisites in r²SCAN. Those weren't sought systematically beside the guest, so the guest's barrier may be too high, and its values don't compare with that vacancy's.", "Some of these results are doubtful; see the notes after them."], "in_the_perfect_crystal": [{"defect": "P in place of Ti, with one Ti vacancy", "searched": {"PET-MAD": {"starts": 30, "forms": 36, "paths": 192}, "r²SCAN": {"forms": 9, "paths": 4}}, "forms": [{"form": "A", "P": {"neighbours_A": {"Si": [2.49, 2.49, 2.66, 2.76, 2.89, 2.96], "Ti": [2.51, 2.67, 2.73]}, "next_atom_beyond_those_A": 3.12, "Voronoi_volume_A3": 15.1, "from_the_nearest_Ti_site_A": 2.53, "Bader_charge_e": -1.04}, "antisites": ["P on Si, 2.7 Å from the empty site", "Si on Ti, 4.6 Å from the empty site"], "element_of_the_empty_site": "Ti", "emptiest_Ti_site_before_it_was_emptied": {"neighbours_A": {"Si": [2.55, 2.55, 2.55, 2.55, 2.74, 2.74, 2.74, 2.74, 2.78, 2.78], "Ti": [3.19, 3.19, 3.19, 3.19]}, "next_atom_beyond_those_A": 4.18, "Voronoi_volume_A3": 14.0}, "nearest_atom_to_that_site_now_A": 2.22, "P_to_that_A": 2.74, "host_atoms_well_off_their_sites": 1, "over_the_lowest_form_eV": {"r²SCAN": 0.0}}, {"form": "B", "P": {"neighbours_A": {"Si": [2.31, 2.43, 2.46, 2.72, 2.9], "Ti": [2.44, 2.53, 2.66]}, "next_atom_beyond_those_A": 2.97, "Voronoi_volume_A3": 14.1, "from_the_nearest_Ti_site_A": 2.46, "Bader_charge_e": -1.32}, "antisites": ["P on Si, 2.8 Å from the empty site", "Si on Ti, 3.2 Å from the empty site"], "element_of_the_empty_site": "Ti", "emptiest_Ti_site_before_it_was_emptied": {"neighbours_A": {"Si": [2.55, 2.55, 2.55, 2.55, 2.74, 2.74, 2.74, 2.74, 2.78, 2.78], "Ti": [3.19, 3.19, 3.19, 3.19]}, "next_atom_beyond_those_A": 4.18, "Voronoi_volume_A3": 14.0}, "nearest_atom_to_that_site_now_A": 2.39, "P_to_that_A": 3.03, "host_atoms_well_off_their_sites": 1, "over_the_lowest_form_eV": {"r²SCAN": 0.02}}, {"form": "C", "P": {"neighbours_A": {"Si": [2.24, 2.38, 2.44], "Ti": [2.57, 2.7]}, "next_atom_beyond_those_A": 2.9, "Voronoi_volume_A3": 15.7, "from_the_nearest_Ti_site_A": 1.85, "Bader_charge_e": -1.25}, "emptiest_Ti_site_before_it_was_emptied": {"neighbours_A": {"Si": [2.55, 2.55, 2.55, 2.55, 2.74, 2.74, 2.74, 2.74, 2.78, 2.78], "Ti": [3.19, 3.19, 3.19, 3.19]}, "next_atom_beyond_those_A": 4.18, "Voronoi_volume_A3": 14.0}, "nearest_atom_to_that_site_now_A": 0.95, "P_to_that_A": 3.19, "host_atoms_well_off_their_sites": 1, "over_the_lowest_form_eV": {"r²SCAN": 0.2}}, {"form": "D", "P": {"neighbours_A": {"Si": [2.2, 2.27, 2.27, 2.28], "Ti": [2.55, 2.58, 2.74]}, "next_atom_beyond_those_A": 3.67, "Voronoi_volume_A3": 13.7, "from_the_nearest_Ti_site_A": 2.49, "Bader_charge_e": -2.06}, "emptiest_Ti_site_before_it_was_emptied": {"neighbours_A": {"Si": [2.55, 2.55, 2.55, 2.55, 2.74, 2.74, 2.74, 2.74, 2.78, 2.78], "Ti": [3.19, 3.19, 3.19, 3.19]}, "next_atom_beyond_those_A": 4.18, "Voronoi_volume_A3": 14.0}, "nearest_atom_to_that_site_now_A": 2.41, "P_to_that_A": 2.93, "over_the_lowest_form_eV": {"r²SCAN": 1.33}}], "main_hops": [{"hop": 1, "between_forms": ["D", "C"], "atoms_that_move_A": [["Si", 1.89], ["P", 1.7]], "P_at_the_top": {"neighbours_A": {"Si": [2.18, 2.22], "Ti": [2.33]}, "next_atom_beyond_those_A": 2.76, "Voronoi_volume_A3": 16.6, "Bader_charge_e": -1.35}, "top_over_its_two_ends_eV": {"r²SCAN": [0.73, 1.86]}, "top_over_the_lowest_form_eV": {"r²SCAN": 2.06}}, {"hop": 2, "between_forms": ["C", "A"], "atoms_that_move_A": [["Ti", 3.21], ["Si", 1.34]], "Ti_at_the_top": {"neighbours_A": {"P": [2.43], "Si": [2.48, 2.58, 2.59, 2.63, 2.81, 2.95]}, "next_atom_beyond_those_A": 3.6, "Voronoi_volume_A3": 18.0, "Bader_charge_e": 1.3}, "top_over_its_two_ends_eV": {"r²SCAN": [2.18, 2.38]}, "top_over_the_lowest_form_eV": {"r²SCAN": 2.38}}], "lowest_route_in_any_direction": {"hops_in_a_repeat": 12, "repeat_A": 4.88, "highest_hop": 2, "migration_barrier_eV": {"r²SCAN": 2.38, "PBEsol": 2.65, "RPBE": 2.27}}}], "at_the_boundary": [{"defect": "P in place of Ti, with one Ti vacancy", "searched": {"PET-MAD": {"starts": 67, "forms": 151, "paths": 922}, "r²SCAN": {"forms": 68, "paths": 28, "further_tops_looked_at": 40}}, "forms": [{"form": "A", "P": {"height_A": 0.14, "neighbours_A": {"Si": [2.44, 2.58, 2.71, 2.87, 2.93], "Ti": [2.46, 2.48, 2.59, 2.6]}, "next_atom_beyond_those_A": 3.07, "Voronoi_volume_A3": 13.9, "from_the_nearest_Ti_site_A": 2.49, "Bader_charge_e": -1.17}, "antisites": ["P on Si, 5.3 Å from the empty site", "Si on Ti, 3.2 Å from the empty site"], "element_of_the_empty_site": "Ti", "emptiest_Ti_site_before_it_was_emptied": {"height_A": 1.98, "neighbours_A": {"Si": [2.55, 2.55, 2.56, 2.57, 2.62, 2.72, 2.76, 2.79, 2.79, 2.8], "Ti": [3.14, 3.18, 3.18, 3.25]}, "next_atom_beyond_those_A": 3.96, "Voronoi_volume_A3": 14.1}, "nearest_atom_to_that_site_now_A": 2.34, "P_to_that_A": 5.33, "host_atoms_well_off_their_sites": 1, "over_the_lowest_form_eV": {"r²SCAN": 0.0}}, {"form": "B", "P": {"height_A": 2.09, "neighbours_A": {"Si": [2.47, 2.51, 2.54, 2.56], "Ti": [2.51, 2.54, 2.54, 2.58]}, "next_atom_beyond_those_A": 2.98, "Voronoi_volume_A3": 13.1, "from_the_nearest_Ti_site_A": 2.59, "Bader_charge_e": -1.18}, "antisites": ["P on Si, 4.2 Å from the empty site", "Si on Ti, 3.2 Å from the empty site"], "element_of_the_empty_site": "Ti", "emptiest_Ti_site_before_it_was_emptied": {"height_A": 1.98, "neighbours_A": {"Si": [2.55, 2.55, 2.56, 2.57, 2.62, 2.72, 2.76, 2.79, 2.79, 2.8], "Ti": [3.14, 3.18, 3.18, 3.25]}, "next_atom_beyond_those_A": 3.96, "Voronoi_volume_A3": 14.1}, "nearest_atom_to_that_site_now_A": 2.26, "P_to_that_A": 3.97, "host_atoms_well_off_their_sites": 1, "over_the_lowest_form_eV": {"r²SCAN": 0.02}}, {"form": "C", "P": {"height_A": 4.22, "neighbours_A": {"Si": [2.37, 2.41, 2.5, 2.7, 2.89], "Ti": [2.44, 2.54, 2.93]}, "next_atom_beyond_those_A": 3.05, "Voronoi_volume_A3": 14.5, "from_the_nearest_Ti_site_A": 2.45, "Bader_charge_e": -1.23}, "antisites": ["P on Si, 2.8 Å from the empty site", "Si on Ti, 3.2 Å from the empty site"], "element_of_the_empty_site": "Ti", "emptiest_Ti_site_before_it_was_emptied": {"height_A": 1.98, "neighbours_A": {"Si": [2.55, 2.55, 2.56, 2.57, 2.62, 2.72, 2.76, 2.79, 2.79, 2.8], "Ti": [3.14, 3.18, 3.18, 3.25]}, "next_atom_beyond_those_A": 3.96, "Voronoi_volume_A3": 14.1}, "nearest_atom_to_that_site_now_A": 2.37, "P_to_that_A": 2.77, "host_atoms_well_off_their_sites": 1, "over_the_lowest_form_eV": {"r²SCAN": 0.04}}, {"form": "D", "P": {"height_A": 2.18, "neighbours_A": {"Si": [2.22, 2.37, 2.39, 2.47, 2.63, 2.82], "Ti": [2.81]}, "next_atom_beyond_those_A": 3.16, "Voronoi_volume_A3": 15.2, "from_the_nearest_Ti_site_A": 0.98, "Bader_charge_e": -1.35}, "emptiest_Ti_site_before_it_was_emptied": {"height_A": 1.98, "neighbours_A": {"Si": [2.55, 2.55, 2.56, 2.57, 2.62, 2.72, 2.76, 2.79, 2.79, 2.8], "Ti": [3.14, 3.18, 3.18, 3.25]}, "next_atom_beyond_those_A": 3.96, "Voronoi_volume_A3": 14.1}, "nearest_atom_to_that_site_now_A": 2.29, "P_to_that_A": 2.42, "over_the_lowest_form_eV": {"r²SCAN": 0.36}}, {"form": "E", "P": {"height_A": 2.09, "neighbours_A": {"Si": [2.29, 2.3, 2.39, 2.44, 2.59, 2.62], "Ti": [2.53, 2.81]}, "next_atom_beyond_those_A": 3.28, "Voronoi_volume_A3": 13.6, "from_the_nearest_Ti_site_A": 1.28, "Bader_charge_e": -1.47}, "antisites": ["Ti on Si, 2.8 Å from the empty site"], "atoms_between_sites": ["P", "Si"], "element_of_the_empty_site": "Ti", "emptiest_Ti_site_before_it_was_emptied": {"height_A": 1.98, "neighbours_A": {"Si": [2.55, 2.55, 2.56, 2.57, 2.62, 2.72, 2.76, 2.79, 2.79, 2.8], "Ti": [3.14, 3.18, 3.18, 3.25]}, "next_atom_beyond_those_A": 3.96, "Voronoi_volume_A3": 14.1}, "nearest_atom_to_that_site_now_A": 2.17, "P_to_that_A": 4.67, "host_atoms_well_off_their_sites": 2, "over_the_lowest_form_eV": {"r²SCAN": 1.47}}, {"form": "F", "P": {"height_A": 2.08, "neighbours_A": {"Si": [2.23, 2.41, 2.46, 2.48, 2.53], "Ti": [2.47, 2.54]}, "next_atom_beyond_those_A": 3.21, "Voronoi_volume_A3": 13.7, "from_the_nearest_Ti_site_A": 1.32, "Bader_charge_e": -1.37}, "emptiest_Ti_site_before_it_was_emptied": {"height_A": 1.98, "neighbours_A": {"Si": [2.55, 2.55, 2.56, 2.57, 2.62, 2.72, 2.76, 2.79, 2.79, 2.8], "Ti": [3.14, 3.18, 3.18, 3.25]}, "next_atom_beyond_those_A": 3.96, "Voronoi_volume_A3": 14.1}, "nearest_atom_to_that_site_now_A": 1.11, "P_to_that_A": 4.96, "host_atoms_well_off_their_sites": 2, "over_the_lowest_form_eV": {"r²SCAN": 1.66}}, {"form": "G", "P": {"height_A": 2.01, "neighbours_A": {"Si": [2.3, 2.31, 2.31, 2.44, 2.55, 2.73], "Ti": [2.62, 2.68]}, "next_atom_beyond_those_A": 3.33, "Voronoi_volume_A3": 13.6, "from_the_nearest_Ti_site_A": 1.22, "Bader_charge_e": -1.48}, "antisites": ["Ti on Si, 2.8 Å from the empty site"], "atoms_between_sites": ["P", "Si", "Si", "Si"], "element_of_the_empty_site": "Ti", "emptiest_Ti_site_before_it_was_emptied": {"height_A": 1.98, "neighbours_A": {"Si": [2.55, 2.55, 2.56, 2.57, 2.62, 2.72, 2.76, 2.79, 2.79, 2.8], "Ti": [3.14, 3.18, 3.18, 3.25]}, "next_atom_beyond_those_A": 3.96, "Voronoi_volume_A3": 14.1}, "nearest_atom_to_that_site_now_A": 2.07, "P_to_that_A": 4.86, "host_atoms_well_off_their_sites": 2, "over_the_lowest_form_eV": {"r²SCAN": 1.87}}], "main_hops": [{"hop": 1, "between_forms": ["one that isn't listed", "one that isn't listed"], "atoms_that_move_A": [["P", 2.34]], "P_at_the_top": {"height_A": 1.89, "neighbours_A": {"Si": [2.16, 2.26, 2.29], "Ti": [2.34]}, "next_atom_beyond_those_A": 2.76, "Voronoi_volume_A3": 15.8, "Bader_charge_e": -1.64}, "top_over_the_lowest_form_eV": {"r²SCAN": 2.43}}, {"hop": 2, "between_forms": ["G", "D"], "atoms_that_move_A": [["Ti", 2.33], ["Si", 2.31], ["P", 1.97]], "P_at_the_top": {"height_A": 2.06, "neighbours_A": {"Si": [2.22, 2.29, 2.32, 2.37], "Ti": [2.55]}, "next_atom_beyond_those_A": 3.09, "Voronoi_volume_A3": 15.1, "Bader_charge_e": -1.65}, "top_over_its_two_ends_eV": {"r²SCAN": [0.63, 2.14]}, "top_over_the_lowest_form_eV": {"r²SCAN": 2.5}}, {"hop": 3, "between_forms": ["E", "F"], "atoms_that_move_A": [["Ti", 2.48], ["Si", 1.2], ["Si", 1.13]], "Ti_at_the_top": {"height_A": 2.1, "neighbours_A": {"Si": [2.52, 2.53, 2.53, 2.56, 2.6, 2.85, 3.1], "P": [2.54]}, "next_atom_beyond_those_A": 3.25, "Voronoi_volume_A3": 16.9, "Bader_charge_e": 1.27}, "top_over_its_two_ends_eV": {"r²SCAN": [1.05, 0.87]}, "top_over_the_lowest_form_eV": {"r²SCAN": 2.53}}], "lowest_route_along_[010]": "None was finished.", "lowest_route_along_[-101]": {"hops_in_a_repeat": 24, "repeat_A": {"[010]": 0.0, "[-101]": 4.89}, "highest_hop": 3, "migration_barrier_eV": {"r²SCAN": 2.53, "PBEsol": 2.75, "RPBE": 2.33}}}], "result": {"in the perfect crystal": {"migration_barrier_eV": {"r²SCAN": 2.38, "PBEsol": 2.65, "RPBE": 2.27}}, "along [-101]": {"migration_barrier_eV": {"r²SCAN": 2.53, "PBEsol": 2.75, "RPBE": 2.33}}, "segregation_energy_eV_negative_if_bound": {"r²SCAN": -1.12, "PBEsol": -1.09, "RPBE": -1.01}, "easiest_top_over_the_lowest_state_in_the_perfect_crystal_eV": {"r²SCAN": 1.41, "PBEsol": 1.66, "RPBE": 1.32}, "easiest_direction_less_the_perfect_crystal_eV": {"r²SCAN": 0.15, "PBEsol": 0.09, "RPBE": 0.06}, "agreement": "The methods agree on the sign. In r²SCAN, PBEsol and RPBE the migration barrier is higher along the boundary. They span 0.09 eV, or 60% of the largest.", "with_the_segregation_energy_counted": {"about": "That difference plus the segregation energy is the change in the activation energy of the flux that this defect carries, while it's dilute and in equilibrium with the perfect crystal. A strongly bound one soon fills its sites, and then gains less. Another defect may carry more.", "easiest_direction_less_the_perfect_crystal_eV": {"r²SCAN": -0.97, "PBEsol": -0.99, "RPBE": -0.95}, "agreement": "The methods agree on the sign. In r²SCAN, PBEsol and RPBE that flux has a lower activation energy along the boundary. They span 0.04 eV, or 4% of the largest."}, "second_code": "On the same structures and the relaxations' k-points, r²SCAN gives the easiest route a migration barrier of 2.54 eV in our DFT code and 2.53 eV in VASP, 0% apart.", "log10_rates": {"about": "The common logarithm of (kT/h) exp(−E/kT), per second, with that migration barrier as E. The prefactor is assumed, and entropies and correlation are left out, so it may be off by a few powers of ten. It's for a defect that is already there.", "at_100_C": {"easiest direction": {"r²SCAN": -21.3, "PBEsol": -24.3, "RPBE": -18.6, "spread": 5.7}, "perfect crystal": {"r²SCAN": -19.3, "PBEsol": -22.9, "RPBE": -17.8, "spread": 5.1}}, "at_400_C": {"easiest direction": {"r²SCAN": -5.8, "PBEsol": -7.4, "RPBE": -4.3, "spread": 3.1}, "perfect crystal": {"r²SCAN": -4.7, "PBEsol": -6.7, "RPBE": -3.8, "spread": 2.9}}}}, "structures": {"of": "P in place of Ti, with one Ti vacancy, at the boundary, relaxed in r²SCAN", "cell_A": [[8.228, 4.885, 0.0], [-8.228, 4.885, 0.0], [0.0, 0.0, 28.9399]], "boundary_at_z_A": 14.47, "symbols": "Si Si Si Si Si Si Si Si Ti Ti Ti Ti Ti Ti Ti Ti Ti Ti Ti Ti Si Si Si Si Si Si Si Si Si Si Si Si Si Si Si Si Si Si Si Si Si Si Si Si Si Si Si Si Si Si Si Si Si Si Si Si Si Si Si Si Si Si Si Si Si Si Si Si Si Si Si Si Si Si Si Si Si Si Si Si Si Si Si Si Si Si Si Si Si Si Si Si Si Si Si Si Si Si Si Si Si Si Si Si Si Si Si Si Si Si Si Si Si Si Si Si Si Si Si Si Si Si Si Si Ti Ti Ti Ti Ti Ti Ti Ti Ti Ti Ti Ti Ti Ti Ti Ti Ti Ti Ti Ti Ti Ti Ti Ti Ti Ti Ti Ti Ti Ti Ti Ti Ti Ti Ti Ti Ti Ti Ti Ti Ti Ti P", "lowest_form_A": [[2.46, 2.66, 0.0], [7.82, 2.87, 0.0], [4.52, 0.43, 0.0], [1.66, 0.22, 0.0], [2.46, 7.55, 0.0], [7.82, 7.75, 0.0], [4.52, 5.31, 0.0], [1.66, 5.1, 0.0], [5.16, 2.87, 0.0], [7.18, 0.42, 0.0], [1.04, 1.7, 1.98], [3.08, 4.14, 1.98], [1.04, 1.7, 26.96], [3.08, 4.14, 26.96], [5.16, 7.75, 0.0], [7.18, 5.31, 0.0], [1.04, 6.58, 1.98], [3.08, 9.02, 1.98], [1.04, 6.58, 26.96], [3.08, 9.02, 26.96], [0.29, 4.13, 2.04], [3.82, 1.69, 2.04], [5.87, 4.14, 2.07], [6.46, 1.7, 2.07], [1.75, 2.95, 4.09], [2.34, 0.5, 4.09], [4.41, 2.97, 4.13], [7.91, 0.53, 4.13], [0.29, 1.79, 6.19], [3.78, 4.23, 6.19], [6.45, 4.24, 6.2], [5.84, 1.81, 6.2], [2.34, 3.06, 8.27], [1.72, 0.63, 8.27], [7.88, 3.05, 8.28], [4.37, 0.63, 8.25], [0.36, 4.36, 10.25], [3.78, 1.87, 10.33], [6.46, 1.92, 10.41], [5.87, 4.34, 10.39], [2.35, 0.75, 12.4], [1.96, 3.19, 12.4], [7.95, 0.72, 12.58], [4.51, 3.13, 12.48], [5.74, 2.06, 14.33], [-1.13, 3.09, 12.02], [3.74, 4.51, 14.45], [6.53, 4.72, 14.44], [7.97, 0.77, 16.51], [4.47, 3.24, 16.48], [2.42, 0.78, 16.59], [1.83, 3.24, 16.61], [6.52, 1.97, 18.55], [5.91, 4.41, 18.55], [3.86, 1.94, 18.6], [0.35, 4.38, 18.61], [7.95, 3.1, 20.67], [4.46, 0.67, 20.67], [1.79, 0.65, 20.69], [2.4, 3.1, 20.68], [5.89, 1.84, 22.73], [6.5, 4.28, 22.73], [3.83, 4.26, 22.74], [0.33, 1.82, 22.75], [7.94, 0.55, 24.81], [4.43, 2.99, 24.81], [1.77, 2.96, 24.85], [2.37, 0.52, 24.84], [5.88, 4.15, 26.87], [6.47, 1.71, 26.87], [0.29, 4.14, 26.9], [3.83, 1.69, 26.9], [0.29, 9.02, 2.04], [3.82, 6.58, 2.04], [5.87, 9.03, 2.07], [6.46, 6.59, 2.07], [1.75, 7.83, 4.1], [2.34, 5.39, 4.1], [4.41, 7.86, 4.13], [7.91, 5.42, 4.12], [0.29, 6.67, 6.2], [3.78, 9.12, 6.18], [6.45, 9.14, 6.2], [5.86, 6.69, 6.2], [2.32, 7.94, 8.25], [1.74, 5.51, 8.26], [7.87, 7.94, 8.26], [4.4, 5.51, 8.26], [0.26, 9.22, 10.36], [3.77, 6.78, 10.33], [6.3, 6.74, 10.19], [5.65, 9.35, 10.39], [2.34, 5.63, 12.41], [1.76, 8.08, 12.42], [8.01, 5.66, 12.46], [4.32, 8.21, 12.37], [5.82, 7.23, 14.4], [0.49, 6.95, 14.5], [3.81, 9.45, 14.47], [6.58, 9.51, 14.44], [7.97, 5.66, 16.58], [4.46, 8.13, 16.51], [2.41, 5.68, 16.53], [1.82, 8.11, 16.53], [6.51, 6.86, 18.58], [5.91, 9.3, 18.57], [3.86, 6.82, 18.59], [0.36, 9.25, 18.62], [7.95, 7.99, 20.68], [4.45, 5.55, 20.67], [1.78, 5.54, 20.68], [2.4, 7.98, 20.68], [5.89, 6.72, 22.73], [6.5, 9.16, 22.74], [3.83, 9.14, 22.74], [0.33, 6.7, 22.74], [7.94, 5.43, 24.81], [4.43, 7.88, 24.81], [1.77, 7.85, 24.85], [2.37, 5.4, 24.84], [5.88, 9.04, 26.87], [6.47, 6.59, 26.87], [0.29, 9.02, 26.9], [3.83, 6.58, 26.9], [5.13, 0.53, 4.13], [7.19, 2.97, 4.13], [3.06, 1.79, 6.18], [1.01, 4.23, 6.18], [5.12, 3.06, 8.3], [7.15, 0.62, 8.32], [3.1, 4.32, 10.35], [0.97, 1.92, 10.37], [7.22, 3.21, 12.53], [3.04, 2.08, 14.5], [1.09, 4.44, 14.5], [7.22, 3.23, 16.39], [5.21, 0.8, 16.46], [3.14, 4.39, 18.6], [1.07, 1.93, 18.62], [5.18, 3.12, 20.64], [7.23, 0.67, 20.65], [1.05, 4.26, 22.76], [3.11, 1.82, 22.77], [5.16, 0.55, 24.81], [7.21, 2.99, 24.81], [5.13, 5.41, 4.13], [7.19, 7.86, 4.13], [3.07, 6.67, 6.18], [1.0, 9.12, 6.18], [5.1, 7.97, 8.28], [7.19, 5.49, 8.26], [3.01, 9.21, 10.32], [0.99, 6.76, 10.37], [5.16, 5.71, 12.46], [3.14, 6.98, 14.44], [1.07, 9.45, 14.48], [7.25, 8.09, 16.46], [5.21, 5.69, 16.45], [3.13, 9.26, 18.61], [1.07, 6.82, 18.59], [5.18, 8.0, 20.65], [7.23, 5.55, 20.65], [1.05, 9.14, 22.76], [3.11, 6.7, 22.77], [5.16, 5.43, 24.81], [7.21, 7.87, 24.81], [8.66, 6.93, 14.61]], "top_of_the_easiest_route_A": [[2.46, 2.66, 0.0], [7.82, 2.87, 0.0], [4.52, 0.43, 0.0], [1.66, 0.22, 0.0], [2.46, 7.55, 0.0], [7.82, 7.75, 0.0], [4.52, 5.31, 0.0], [1.66, 5.1, 0.0], [5.16, 2.87, 0.0], [7.18, 0.42, 0.0], [1.04, 1.7, 1.98], [3.08, 4.14, 1.98], [1.04, 1.7, 26.96], [3.08, 4.14, 26.96], [5.16, 7.75, 0.0], [7.18, 5.31, 0.0], [1.04, 6.58, 1.98], [3.08, 9.02, 1.98], [1.04, 6.58, 26.96], [3.08, 9.02, 26.96], [0.29, 4.14, 2.03], [3.83, 1.69, 2.03], [5.88, 4.15, 2.06], [6.47, 1.71, 2.06], [1.78, 2.96, 4.08], [2.37, 0.52, 4.08], [4.44, 2.99, 4.1], [7.94, 0.55, 4.11], [0.35, 1.82, 6.14], [3.84, 4.26, 6.16], [6.5, 4.29, 6.17], [5.89, 1.84, 6.18], [2.39, 3.1, 8.2], [1.82, 0.67, 8.21], [7.95, 3.1, 8.23], [4.46, 0.68, 8.25], [0.38, 4.38, 10.2], [3.8, 1.93, 10.3], [6.5, 2.03, 10.33], [5.78, 4.58, 10.18], [2.34, 0.7, 12.4], [-0.18, 2.98, 12.31], [7.81, 0.61, 12.42], [2.31, 3.12, 12.35], [5.5, 2.43, 14.56], [0.24, 1.95, 14.55], [3.69, 4.39, 14.61], [6.57, 4.67, 14.57], [7.85, 0.72, 16.54], [4.33, 3.16, 16.68], [2.29, 0.71, 16.59], [1.69, 3.17, 16.56], [6.42, 1.91, 18.61], [5.82, 4.35, 18.64], [3.74, 1.88, 18.67], [0.25, 4.32, 18.63], [7.87, 3.06, 20.71], [4.39, 0.62, 20.71], [1.72, 0.62, 20.71], [2.31, 3.06, 20.72], [5.84, 1.8, 22.76], [6.44, 4.25, 22.76], [3.77, 4.24, 22.77], [0.29, 1.79, 22.76], [7.9, 0.53, 24.83], [4.41, 2.97, 24.82], [1.75, 2.95, 24.86], [2.33, 0.51, 24.86], [5.87, 4.14, 26.88], [6.46, 1.7, 26.88], [0.29, 4.13, 26.91], [3.82, 1.69, 26.91], [0.3, 9.02, 2.03], [3.83, 6.58, 2.03], [5.88, 9.04, 2.06], [6.47, 6.6, 2.06], [1.78, 7.85, 4.08], [2.37, 5.41, 4.08], [4.43, 7.88, 4.11], [7.93, 5.43, 4.1], [0.33, 6.7, 6.17], [3.84, 9.14, 6.18], [6.5, 9.18, 6.18], [5.9, 6.73, 6.18], [2.41, 7.99, 8.25], [1.79, 5.57, 8.23], [7.97, 7.99, 8.18], [4.42, 5.57, 8.2], [0.47, 9.28, 10.18], [3.93, 6.8, 10.35], [6.63, 7.03, 10.23], [5.85, 9.41, 10.33], [2.37, 5.53, 12.43], [2.28, 8.01, 12.4], [8.13, 3.3, 12.35], [4.77, 8.06, 12.54], [5.76, 7.03, 14.6], [0.42, 6.84, 14.56], [3.71, 9.32, 14.52], [6.48, 9.48, 14.41], [7.86, 5.61, 16.63], [4.37, 8.06, 16.58], [2.28, 5.6, 16.58], [1.72, 8.04, 16.58], [6.41, 6.8, 18.62], [5.82, 9.25, 18.6], [3.75, 6.77, 18.65], [0.27, 9.2, 18.65], [7.87, 7.96, 20.7], [4.39, 5.51, 20.71], [1.71, 5.5, 20.71], [2.32, 7.94, 20.71], [5.84, 6.69, 22.76], [6.44, 9.13, 22.76], [3.77, 9.12, 22.77], [0.29, 6.68, 22.76], [7.9, 5.42, 24.83], [4.41, 7.86, 24.82], [1.75, 7.83, 24.86], [2.34, 5.39, 24.86], [5.87, 9.03, 26.88], [6.46, 6.59, 26.88], [0.29, 9.02, 26.91], [3.82, 6.58, 26.91], [5.16, 0.55, 4.13], [7.22, 2.99, 4.12], [3.11, 1.82, 6.15], [1.06, 4.27, 6.15], [5.17, 3.12, 8.27], [7.23, 0.67, 8.28], [3.09, 4.38, 10.26], [1.1, 1.94, 10.3], [5.1, 0.88, 12.5], [1.0, 4.37, 14.41], [7.12, 3.17, 16.48], [5.1, 0.74, 16.49], [3.02, 4.33, 18.65], [0.97, 1.88, 18.64], [5.1, 3.06, 20.69], [7.16, 0.63, 20.68], [0.99, 4.23, 22.79], [3.06, 1.79, 22.79], [5.12, 0.53, 24.83], [7.19, 2.97, 24.82], [5.16, 5.44, 4.12], [7.22, 7.87, 4.11], [3.1, 6.7, 6.16], [1.06, 9.14, 6.16], [5.19, 8.01, 8.28], [7.26, 5.55, 8.24], [3.16, 9.24, 10.32], [1.08, 6.82, 10.38], [6.07, 5.82, 12.36], [2.96, 1.96, 14.54], [3.1, 6.84, 14.51], [1.03, 9.28, 14.45], [7.13, 8.07, 16.47], [5.07, 5.61, 16.58], [3.03, 9.21, 18.63], [0.98, 6.76, 18.63], [5.1, 7.96, 20.68], [7.17, 5.51, 20.68], [1.0, 9.12, 22.79], [3.06, 6.68, 22.78], [5.12, 5.41, 24.83], [7.19, 7.86, 24.82], [5.9, 3.28, 12.32]]}, "notes_on_the_results": {"doubts": ["For P in place of Ti, with one Ti vacancy, at the boundary: its lowest form has an atom on another element's site, and might come apart. Such forms weren't sought systematically, so other cells may have one that was missed. In r²SCAN, at the relaxations' settings, it lies 0.25 eV under the lowest relaxed form with none, from which its barriers would be that much lower. The relaxed hops of its routes don't pass that form, so its barriers assume equilibrium between the forms, and leaving it may take more.", "For P in place of Ti, with one Ti vacancy, at the boundary: its route along [-101] passes a form with an atom on another element's site, and such routes weren't sought systematically.", "For P in place of Ti, with one Ti vacancy, in the perfect crystal: its lowest form has an atom on another element's site, and might come apart. Such forms weren't sought systematically, so other cells may have one that was missed. In r²SCAN, at the relaxations' settings, it lies 0.18 eV under the lowest relaxed form with none, from which its barriers would be that much lower.", "For P in place of Ti, with one Ti vacancy, in the perfect crystal: its route in any direction passes a form with an atom on another element's site, and such routes weren't sought systematically."]}, "run_times": ["search for forms and paths on the learned potential PET-MAD (167 atoms): 8,244 s on 16 vCPUs (AMD EPYC).", "r²SCAN relaxations of forms, paths and saddles in our DFT code, 21 runs (167 atoms): 13 to 330 s each on one H100.", "force constants on the learned potential PET-MAD, from which DFT's optimiser starts, 20 runs (167 atoms): 48 to 642 s each on 8 vCPUs (AMD EPYC, Intel Xeon).", "search for forms and paths on the learned potential PET-MAD, 15 runs (95 to 167 atoms): 25 to 4,860 s each on 8 vCPUs (AMD EPYC, Intel Xeon).", "r²SCAN single point, with a search for lower electronic states, in our DFT code, 10 runs (167 atoms): 32 to 59 s each on one H100.", "PBEsol stresses of the perfect crystal, for its lattice, in our DFT code (6 atoms): 76 s on 16 vCPUs (AMD EPYC).", "PBEsol single point, with a search for lower electronic states, in our DFT code, 4 runs (167 atoms): 20 to 29 s each on one H100.", "RPBE stresses of the perfect crystal, for its lattice, in our DFT code (6 atoms): 59 s on 16 vCPUs (AMD EPYC).", "RPBE single point, with a search for lower electronic states, in our DFT code, 4 runs (167 atoms): 19 to 22 s each on one H100.", "r²SCAN single point, with a search for lower electronic states, in our DFT code (168 atoms): 27 s on one H200.", "PBEsol single point, with a search for lower electronic states, in our DFT code (168 atoms): 18 s on one H200.", "RPBE single point, with a search for lower electronic states, in our DFT code (168 atoms): 17 s on one H200.", "r²SCAN relaxations of forms, paths and saddles in our DFT code, 7 runs (95 atoms): 178 to 1,496 s each on 8 vCPUs (AMD EPYC, AMD EPYC 9755, Intel Xeon).", "r²SCAN single point, with a search for lower electronic states, in our DFT code, 7 runs (95 to 96 atoms): 278 to 570 s each on 8 vCPUs (AMD EPYC, AMD EPYC 9755, Intel Xeon).", "PBEsol single point, with a search for lower electronic states, in our DFT code, 4 runs (95 to 96 atoms): 115 to 213 s each on 8 vCPUs (AMD EPYC, AMD EPYC 9755).", "RPBE single point, with a search for lower electronic states, in our DFT code, 4 runs (95 to 96 atoms): 99 to 190 s each on 8 vCPUs (AMD EPYC, AMD EPYC 9755)."]}